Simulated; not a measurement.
{"formula": "KBr", "space_group": "Fm-3m", "property": "a first look at the mean thermal expansion and, from orthorhombic up, each axis's", "method": {"name": "quasi-harmonic phonons in a learned potential, starting from the crystal as relaxed in r²SCAN+rVV10", "program": "the learned potential PET-OMat", "settings": {"potential": "PET-OMat"}, "run_in": "PET-OMat", "by_quantity": ["bulk modulus: PET-OMat, Reuss's bound at 300 K, on a structure that the potential relaxed and DFT didn't", "Grüneisen parameter, linear thermal expansion: PET-OMat, quasi-harmonic to first order, on a structure that the potential relaxed and DFT didn't, at 300 K", "heat capacity: PET-OMat, quasi-harmonic to first order, at constant pressure, on a structure that the potential relaxed and DFT didn't, at 300 K"], "in_general": "The potential, not DFT, relaxes the crystal, whose phonons are calculated with it pulled and pushed. Grüneisen's relation gives the expansion, at the volume of 0 K. A potential's phonons can change erratically with strain. Which axis expands most is often wrong. The potential gives the forces and stresses. Our own scripts relax the crystal and take its compliance and force constants by finite differences, phonopy interpolates those, and the scripts sum over the modes.", "caveats": ["This first-order formula was chosen here over the full quasi-harmonic one because it matched measured expansions better, and this crystal may have been among those compared."]}, "values": {"mean_linear_thermal_expansion_at_300_K_by_a_learned_potential_in_10⁻⁶/K": 46.3, "mean_linear_thermal_expansion_from_300_to_1000_K_by_a_learned_potential_in_10⁻⁶/K": null, "mean_Grüneisen_parameter_at_300_K_by_a_learned_potential": 1.67, "thermal_pressure_coefficient_at_300_K_by_a_learned_potential_in_MPa/K": 1.79, "Reuss_bulk_modulus_at_300_K_by_a_learned_potential_in_GPa": "12.0 (and 13.1 at 0 K without vibrations)", "heat_capacity_at_constant_pressure_at_300_K_by_a_learned_potential_in_J/(K·mol_of_atoms)": 26.3, "thermal_expansion_along_a_at_300_K_by_a_learned_potential_in_10⁻⁶/K": 46.3, "thermal_expansion_along_b_at_300_K_by_a_learned_potential_in_10⁻⁶/K": 46.3, "thermal_expansion_along_c_at_300_K_by_a_learned_potential_in_10⁻⁶/K": 46.3}, "structure": {"cell": {"a": 6.54}, "sites": [["K", "4a", 0, 0, 0], ["Br", "4b", 0.5, 0.5, 0.5]], "relaxed_in": "r²SCAN+rVV10", "starting_structure": "a measured one from the Crystallography Open Database"}, "notes_on_the_results": {"notes": ["Thermal expansion, quasi-harmonic to first order, in the learned potential PET-OMat, which learned PBE. The potential itself relaxed the crystal, to 37.81 Å³ per atom (8% more than in r²SCAN+rVV10), and every value here is for that structure, which DFT didn't relax. The phonons are on a dense mesh, with the crystal pulled and pushed a little. It leaves out electrons, spins, defects, melting and other changes of phase, and any anharmonicity beyond the modes' shift with strain.", "Structure as PET-OMat, and not DFT, relaxed it: {\"group\": \"Fm-3m\", \"cell\": {\"a\": 6.713}, \"sites\": [[\"K\", \"4a\", 0, 0, 0], [\"Br\", \"4b\", 0.5, 0.5, 0.5]]} Neighbours: K has 6 Br at 3.36 Å [KBr₆ octahedron]. Br has 6 K at 3.36 Å.", "At 300 K the mean linear coefficient is 46.3 × 10⁻⁶/K. The mean coefficient is 40.9 at 100 K, 45.4 at 200 K and 46.6 at 400 K. By 500 K its mean length has changed by over 1.7%, beyond which this first-order theory isn't trusted. At face value, and if the crystal stays solid, it gives an average of 46.8 from 300 to 1000 K, which isn't counted as a result. The modes and the stiffness are kept as at 0 K, so a real crystal's coefficient usually rises further when hot.", "At 300 K the coefficient is the mean Grüneisen parameter, 1.67, times the heat capacity, 1.07 J/(K cm³), over three times the bulk modulus, 12.9 GPa by Reuss's bound, all at the volume that zero-point motion gives at 0 K. The first two multiply to the thermal pressure coefficient, by which the pressure rises at fixed volume: 1.79 MPa/K.", "The lowest third of the modes, at 50 cm⁻¹ on average and with 78% of their kinetic energy on Br, have a Grüneisen parameter of 0.98, and add 9.1 × 10⁻⁶/K to the mean coefficient. For the middle third (82 cm⁻¹, 52% on Br) those are 1.86 and 17.2, and for the highest (110 cm⁻¹, 81% on K) 2.18 and 19.9.", "Zero-point motion changes the static crystal's volume by +0.90%, and warming to 300 K by a further +3.46%. That takes the bulk modulus from the static crystal's 13.1 GPa to 12.0. The heat capacity at 300 K is 24.6 J/(K·mol of atoms) at constant volume, and 26.3 at constant pressure."]}, "run_times": {"this_calculation": ["The learned potential PET-OMat, relaxation (2 atoms): 8 s on 4 vCPUs (AMD EPYC).", "The learned potential PET-OMat, relaxation, and quasi-harmonic phonons in supercells (2-atom unit cell): 26 s on 4 vCPUs (AMD EPYC).", "Together these used 2.3 vCPU-minutes."]}}